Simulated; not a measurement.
{"formula": "La2RhAuC", "space_group": "P4/mmm", "property": "Bader charges", "method": {"name": "r²SCAN, with Bader's analysis of the density", "program": "our DFT code", "known_error": "In our tests on over 100 crystals, our DFT code's and VASP's mean charges of an element differed by 0.01 e in the median, and by about 0.3 e at most, in perchlorates, where our DFT code's match a calculation with all the electrons."}, "notes": ["A Bader charge is not an oxidation state: in a salt it's usually smaller, and in an alloy it also counts how the atoms share the space.", "Our own script averages the atoms' charges, and gives any maximum of the density on a bond between two like atoms of a non-metal or metalloid to those atoms.", "Electrons between the atoms, as in an electride, count as an atom's unless the density has a maximum there.", "The values leave out spin–orbit coupling."], "values": {"mean_charges_e": {"La": 1.6, "Rh": -0.53, "Au": -1.34, "C": -1.34}, "mean_basin_volumes_Å3": {"La": 21.9, "Rh": 23.1, "Au": 31.7, "C": 12.5}}, "structure": {"cell": {"a": 5.357, "c": 3.87}, "sites": [["La", "2e", 0, 0.5, 0.5], ["Rh", "1a", 0, 0, 0], ["Au", "1c", 0.5, 0.5, 0], ["C", "1b", 0, 0, 0.5]], "relaxed_in": "r²SCAN", "starting_structure": "a calculated one from the Alexandria database"}, "ground_state": {"method": "r²SCAN", "program": "our DFT code", "energy_above_hull_meV_per_atom": 67, "magnetic_order": "none"}, "run_times": {"this_property": ["Our DFT code, r²SCAN single point with Bader charges (5 atoms, 784 k-points): 25 s on 4 vCPUs (Intel Xeon)."]}}